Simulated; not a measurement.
{"formula": "Y3SbS6", "space_group": "Cmc2_1", "property": "band gap under pressure", "method": {"name": "r²SCAN, from cells of slightly less and more volume with the shape and atoms relaxed, at 0 K", "program": "dft", "known_error": "In our tests of r²SCAN on nine mostly stiff crystals without moments, the gap's dE/d ln V was on average 1.0 eV from the measured one and its dE/dP 7 meV per GPa, though a soft crystal's error per GPa can be many times that."}, "notes": ["The slopes leave out spin–orbit coupling, which can change them.", "The remaining notes are on the crystal's structure and ground state.", "The gap in r²SCAN is typically 20 to 30% too narrow, by our tests."], "caution": "Some of these results are doubtful; see the notes after them.", "structure": {"cell": {"a": 10.589, "b": 13.339, "c": 6.809}, "sites": [["Y", "4a", 0, 0.0956, 0], ["Y", "8b", 0.1854, 0.3986, 0.0898], ["Sb", "4a", 0, 0.3215, 0.6115], ["S", "4a", 0, 0.269, 0.2277], ["S", "4a", 0, 0.4866, 0.8578], ["S", "8b", 0.1656, 0.0293, 0.2907], ["S", "8b", 0.1666, 0.2336, 0.8052]], "relaxed_in": "r²SCAN", "starting_structure": "a calculated one from the Alexandria database"}, "values": {"gap_slope_with_pressure_meV_per_GPa": null, "gap_slope_with_log_volume_eV": null, "least_direct_gap_slope_with_log_volume_eV": null, "hydrostatic_bulk_modulus_GPa": 56.4}, "ground_state": {"method": "r²SCAN", "program": "dft", "energy_above_hull_meV_per_atom": 67, "band_gap_eV": 1.24, "band_gap_with_spin_orbit_eV": 1.22, "magnetic_order": "none"}, "notes_on_the_results": {"notes": ["With 2% less and more volume (steps of 0.02 in ln V), and the shape and atoms relaxed, the pressure changes by +1.21 and −1.04 GPa, which is a bulk modulus of 56.4 GPa. Each 1% of volume changes a by 0.31%, b by 0.27% and c by 0.42%.", "The r²SCAN gap changes by −100 meV when squeezed and by +112 meV when stretched. Those make no single slope. The squeezed side alone gives a dE/d ln V of 5.01 eV and the stretched side 5.61, and neither counts as a result.", "The least direct gap changes by −109 meV when squeezed and by +123 meV when stretched. Those make no single slope. The squeezed side alone gives a dE/d ln V of 5.45 eV and the stretched side 6.14, and neither counts as a result.", "A small strain leads to a lower energy, so the structure may be unstable, and these results are for it with its symmetry kept."]}, "run_times": {"this_property": ["r²SCAN relaxation in a fixed cell, 8 runs (20 atoms, 90 k-points): from 19 s (5 steps) to 87 s (6 steps) on 16 vCPUs, summing to 5.7 min.", "r²SCAN single point with band energies, 3 runs (20 atoms, 24 k-points, bands at 28 k-points): 17 to 24 s each on 16 vCPUs (Intel Xeon), summing to 62 s.", "Together these used 1.8 vCPU-hours."]}}